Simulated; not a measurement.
{"fragment": "SiBr2I", "formula": "SiBr2I", "face": "hexagonal MoSi₂(10-11)", "about": "Part of a network of reactions for the thermal atomic layer deposition of MoSi2 on itself. The slab was cut from the crystal at rev-vdW-DF2's lattice (a = 4.612, c = 6.600 Å), and is 6.8 Å thick, with its lowest 45% of atoms held and Si outermost. In rev-vdW-DF2 it had the lowest surface energy, by only 0.7%, of 24 endings of 6 low-index faces that aren't polar, each in its smallest cell, at chemical potentials midway between those of the film's equilibria with its two neighbouring solids. In rev-vdW-DF2's tests of this slab with Cl, CO and an adatom, a finer k-mesh than the energies' moved an energy of adsorption by up to 0.02 eV (1.5%), a wider cell (where the site was the same) by 0.02 eV (1.3%), and more held layers by 0.03 eV (2.0%), where the percentages are of those energies' mean size. The solid MoSi2 of a cycle's reactions is the usual form, against which this one's static energy is +0.028 eV an atom in rev-vdW-DF2. The film is taken to be this form of the crystal, though it may grow in another, or be amorphous.", "method": "Plane-wave PAW DFT. rev-vdW-DF2 made the structures and vibrations, from starts that learned potentials proposed, and r²SCAN+rVV10, optB88-vdW and RPBE are single points on those structures. optB88-vdW is close kin to rev-vdW-DF2, so their agreement shows little, and RPBE has no dispersion, so it binds large fragments too weakly. A star marks what is adsorbed. Each fragment is alone in its cell on a clean face, where a film that grows is crowded and rough. Energies are electronic, with no zero-point energy unless they say so. The slab is Mo18Si42, with its lowest 27 atoms held, in a cell of 1.07 nm² by 22.5 Å, with a dipole correction. Its k-mesh is 2×2 shifted for structures and 3×3 for energies, which are extrapolated from a Gaussian smearing of 0.2 eV. Each energy had a search for lower electronic states. rev-vdW-DF2's also tested for a magnet, and the other methods have spin only where it found one. Free molecules and solids were relaxed in rev-vdW-DF2 too, in cells and meshes of their own, and each method has one cutoff for them and the slab. Atoms count as bonded within 1.22 times the sum of their covalent radii plus 0.1 Å, and hollows of different stacking aren't told apart. Wavenumbers are with the slab held still, so by the reduced mass the stretch of a bond to one of its atoms is too low, by up to about half where that atom is much the lighter.", "search": "The learned potential PET-MAD relaxed 112 starts, which were made by docking it at random sites. It then tried 64 changes to the lowest. Another learned potential relaxed 144 more starts. DFT relaxed 4 of the proposed structures.", "known_errors": ["Against 9 binding energies of H, O and small molecules on Ru, Rh and Ir, derived from measurements, the mean absolute error was 0.33 eV (29% of the mean size) in rev-vdW-DF2, 0.49 (43%) in r²SCAN+rVV10, 0.33 (29%) in optB88-vdW and 0.29 (25%) in RPBE. In rev-vdW-DF2, all of them were too strong. RPBE's error is mostly that of NH₃ and two alkanes, which it binds too weakly or not at all. In rev-vdW-DF2, 7 differences between them of over 0.2 eV (0.61 on average) were 25% off, and 100% had the right sign. So rev-vdW-DF2 missed our pass mark (0.2 eV and 25%, with differences under 50% off and 85% right in sign). Trends between faces are barely tested. No measured case had a halogen, a precursor or a large ligand, or was on Mo or a compound.", "A random 75 early fragments were searched again, about three times as hard and from another seed. In rev-vdW-DF2 that found a state over 0.1 eV lower (3% of a mean formation energy) in 6 of them, by at most 0.8 eV. The larger ones among them had had about 50 to 65 starts on PET-MAD, where later ones have 112."], "first_starts_that_became_something_else_on_PET-MAD": {"SiBrI* + Br*": 25, "SiBr2* + I*": 16, "SiBr* + Br* + I*": 6, "SiI* + 2 Br*": 1}, "formation_energy_eV": {"reaction": "2 HBr(g) + SiH4(g) + HI(g) → SiBr2I* + 3.5 H2(g)", "rev-vdW-DF2": -3.4, "r²SCAN+rVV10": -3.54, "optB88-vdW": -3.48, "RPBE": -1.93, "range": "1.61 eV, 52% of their mean size (0.14 eV without RPBE)", "signs": "agree"}, "in_rev-vdW-DF2": {"bonded": "Si to 1 Si; I to 1 Mo and 1 Si", "bonds_to_the_slab_Å": {"Si2–Si(s)": [2.36], "I4–Si(s)": [2.89], "I4–Mo(s)": [2.91]}, "own_bonds_Å": {"Br1–Si2": 2.25, "Si2–Br3": 2.25, "Si2–I4": 2.68}, "bader_charge_e": -0.32, "bader_charges_e": {"Br1": -0.62, "Si2": 1.22, "Br3": -0.62, "I4": -0.29}, "work_function_eV": {"clean": 5.07, "with_it": 4.81}, "d_band_centre_of_the_bonded_atoms_when_clean_eV": -0.1, "largest_move_of_a_slab_atom_Å": 1.08, "wavenumbers_cm-1": "29 36 42 69 72 82 90 94 141 260 407 414", "poses_and_their_eV_above_it_on_the_structures_mesh": [["Si to 1 Si; I to 1 Mo and 1 Si", 0.0], ["Si to 1 Si", 0.29], ["Si to 1 Si", 0.33]], "structure_Å": "Br1 0.00 0.00 3.10; Si2 1.66 0.55 1.69; Br3 3.56 0.23 2.86; I4 1.49 3.22 1.53; Si(s) 1.38 -0.12 -0.56; Mo(s) 2.16 4.04 -1.18; Si(s) -0.97 2.41 0.25"}, "doubts": ["Some of these results are doubtful; see the notes after them."], "notes_on_the_results": {"doubts": ["It moves an atom of the slab by 1.08 Å, so it doesn't simply lie on the face as that was cut.", "In DFT 1 of its 4 starts didn't stay whole, and the lowest of those became SiBrI* + Br*, so this minimum may be a high and short-lived one, whose energy is no guide to how strongly the face binds it."]}, "run_times": ["a search for a fragment's poses with the learned potential PET-MAD (64 atoms): 207 s on 16 vCPUs (AMD EPYC).", "relaxations with a learned potential, and not DFT (64 atoms): 15 s on one shared H100.", "rev-vdW-DF2 relaxation of a slab, 5 runs (60 to 64 atoms): 35 to 92 s each on 16 vCPUs (AMD EPYC, Intel Xeon).", "rev-vdW-DF2 single point on a slab, with a search for lower electronic states, 3 runs (60 to 64 atoms): 17 to 202 s each on 16 vCPUs (AMD EPYC).", "r²SCAN+rVV10 single point on a slab, with a search for lower electronic states, 2 runs (60 to 64 atoms): 61 to 188 s each on 16 vCPUs (AMD EPYC, Intel Xeon).", "optB88-vdW single point on a slab, with a search for lower electronic states, 2 runs (60 to 64 atoms): 23 to 101 s each on 16 vCPUs (AMD EPYC, Intel Xeon).", "RPBE single point on a slab, with a search for lower electronic states, 2 runs (60 to 64 atoms): 25 to 34 s each on 16 vCPUs (AMD EPYC, Intel Xeon).", "rev-vdW-DF2 force constants of an adsorbate by finite differences in the DFT code (64 atoms): 211 s on 16 vCPUs (AMD EPYC)."]}